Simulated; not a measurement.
{"formula": "Te", "space_group": "P3_121", "property": "the gap and the moments in a hybrid functional", "method": {"name": "a hybrid functional, starting from the crystal as relaxed in r²SCAN+rVV10", "program": "dft", "settings": {"hybrid": "PBE0"}, "run_in": "PBE0", "as_run": ["The DFT code calculated the crystal as relaxed in r²SCAN+rVV10, with no atom moved, in PBE0, which has 25% exact exchange at every range, with the rest of exchange and correlation from PBE."], "in_general": "Bands and any moments are made self-consistent in the hybrid from the ground state's magnetic order, with atoms held and without spin–orbit coupling. The less a crystal screens, the more exact exchange it needs. In our tests against 125 nonmagnetic solids' measured gaps, HSE06 was mostly nearer where PBE0 gave under 5 eV, which averaged 0.5 too wide. PBE0 was nearer above. Beyond 6.5 eV both fell short. The DFT code gives the levels and the moments, and our own scripts find the band edges among them.", "caveats": ["Spin–orbit coupling, which is left out, may narrow this gap. In our tests on 257 tellurides, pooled over methods from PBE and r²SCAN to hybrids and G₀W₀, it took 0.2 eV off the gap in the median, and up to 0.6."]}, "notes": ["The DFT code calculated the crystal as relaxed in r²SCAN+rVV10, with no atom moved, in PBE0, which has 25% exact exchange at every range, with the rest of exchange and correlation from PBE."], "structure": {"cell": {"a": 4.466, "c": 5.949}, "sites": [["Te", "3a", 0.2649, 0, "1/3"]], "relaxed_in": "r²SCAN+rVV10", "starting_structure": "a measured one from the Crystallography Open Database"}, "values": {"band_gap_by_PBE0_in_eV": 1.17}, "notes_on_the_results": {"notes": ["Band gap (PBE0): 1.17 eV, indirect, from a point near k = (0.33, 0.33, 0.47) to H. At their nearest, the two edges' k-points lie 0.03 Å⁻¹ apart. The least direct gap is 1.20 eV, at H. Spin–orbit coupling, which is left out, may narrow this gap. In our tests on 257 tellurides, pooled over methods from PBE and r²SCAN to hybrids and G₀W₀, it took 0.2 eV off the gap in the median, and up to 0.6. r²SCAN+rVV10's own gap is 0.31 eV, and its least direct gap is 0.33 eV. Here k is in the reciprocal axes of the conventional cell."]}, "run_times": {"this_calculation": ["PBE0 single point (3 atoms, 144 k-points): 11 s on 16 vCPUs (AMD EPYC).", "PBE0 single point with band energies (3 atoms, 144 k-points, bands at 3 k-points): 20 s on 16 vCPUs (Intel Xeon).", "Together these used 8.3 vCPU-minutes."]}}